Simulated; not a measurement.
{"formula": "Y2Ru5InB2", "space_group": "P4/mbm", "property": "relaxed structure and formation energy", "method": {"name": "r²SCAN", "program": "dft", "known_error": "On alloys and other crystals with few anions or none in our tests, it missed measured formation enthalpies by 0.05 eV per atom and volumes by 1.5% on average. Its competing phases and elements may have used any of our builds. Put on one zero, their energies agreed within 0.13 meV per atom in nine of ten, but about one magnetic run in fifty ended in another state."}, "notes": ["A learned potential took the relaxation's first steps, and DFT finished it. No distortion of lower symmetry was looked for, except any that an order of spins or orbitals brings, so the crystal may be unstable against one.", "The hull is built from a list of measured and predicted phases of these elements, in the same method. Most of those were relaxed by a learned potential and then loosely by DFT, which in a few left the potential's cell as it was.", "In our tests the cohesive energies of 22 transition metals missed by 0.4 eV per atom on average, and a compound carries its elements' errors in proportion.", "The states at the Fermi level are averaged over about 0.1 eV.", "A label such as Ru1 counts that element's sites, in the structure's order.", "Our list of phases has no other structure of this formula, so none was compared."], "structure": {"cell": {"a": 9.695, "c": 3.134}, "sites": [["Y", "4g", 0.1765, 0.6765, 0], ["Ru", "2c", 0, 0.5, 0.5], ["Ru", "8j", 0.0701, 0.2264, 0.5], ["In", "2a", 0, 0, 0], ["B", "4g", 0.3785, 0.8785, 0]], "relaxed_in": "r²SCAN", "before_relaxation": {"source": "a calculated one from the Alexandria database", "space_group": "P4/mbm", "cell": {"a": 9.785, "c": 3.156}, "sites": [["Y", "4g", 0.1774, 0.6774, 0], ["Ru", "2c", 0, 0.5, 0.5], ["Ru", "8j", 0.0695, 0.2275, 0.5], ["In", "2a", 0, 0, 0], ["B", "4g", 0.3778, 0.8778, 0]]}}, "values": {"formation_energy_eV_per_atom": -0.428, "energy_above_hull_meV_per_atom": 21, "cohesive_energy_eV_per_atom": 5.88, "band_gap_eV": 0.0, "states_at_fermi_level_per_eV_per_atom": 0.84, "unenhanced_sommerfeld_coefficient_mJ_per_K2_per_mol_of_atoms": 1.99, "density_g_per_cm3": 9.24, "volume_Å3_per_atom": 14.73, "magnetic_order": "none", "dimensions_of_bonding": 3, "is_polar": false, "nearest_neighbours_Å": {"Ru–B": 2.21, "Y–B": 2.77, "Ru–In": 2.78}, "neighbours": {"Y": "3 B (1 at 2.77 and 2 at 2.94 Å), 10 Ru (2 at 2.88, 4 at 2.95 and 4 at 3.01 Å) and 2 Y at 3.13 Å", "Ru1": "4 B at 2.29 Å, 6 Ru (4 at 2.74 and 2 at 3.13 Å) and 4 Y at 2.88 Å", "Ru2": "2 B at 2.21 Å (90° apart), 4 Ru (1 at 2.74, 1 at 2.79 and 2 at 3.13 Å), 2 In at 2.78 Å and 4 Y (2 at 2.95 and 2 at 3.01 Å)", "In": "8 Ru at 2.78 Å and 2 In at 3.13 Å", "B": "6 Ru (4 at 2.21 and 2 at 2.29 Å) and 3 Y (1 at 2.77 and 2 at 2.94 Å)"}, "shortest_distances_of_other_pairs_Å": {"Y–In": 3.57}, "lowest_mixture_of_other_formulas": [{"formula": "YRu2B2", "space_group": "Fddd", "share_of_atoms": 0.5, "formation_energy_eV_per_atom": -0.617, "structure_is_by_analogy": true}, {"formula": "Ru", "share_of_atoms": 0.2}, {"formula": "Y3RuIn5", "space_group": "P-62m", "share_of_atoms": 0.18, "formation_energy_eV_per_atom": -0.573, "structure_is_by_analogy": true}, {"formula": "YRu2", "space_group": "P6_3/mmc", "share_of_atoms": 0.12, "formation_energy_eV_per_atom": -0.314, "structure_is_from": "the Materials Project"}], "energy_above_that_mixture_meV_per_atom": 21}, "notes_on_the_results": {"notes": ["The formation energy is relative to hcp Y (ferromagnetic in r²SCAN, unlike the real metal; the moments lower that metal by about 40 meV per Y atom), hcp Ru, tetragonal In and α-rhombohedral B.", "No lower state came from starting with parallel or opposed spins."]}, "run_times": {"relaxation_and_ground_state": ["The learned potential PET-MAD, first guess at the structure, which DFT may not use (20 atoms): 14 s on 4 vCPUs (AMD EPYC).", "r²SCAN single point, 9 runs (20 atoms): from 14 s (108 k-points, light settings) to 59 s (108 k-points, spin-polarised, light settings) on 4 vCPUs (Intel Xeon), summing to 6.5 min.", "r²SCAN single point, 11 runs: from 14 s to 41 s (both of those: 20 atoms, 108 k-points, spin-polarised, light settings) on 16 vCPUs (Intel Xeon), summing to 4.2 min.", "r²SCAN relaxation, 2 runs (20 atoms): 14 s (126 k-points, 6 steps) and 18 s (288 k-points, 4 steps) on 16 vCPUs (Intel Xeon).", "r²SCAN single point with band energies (20 atoms, 144 k-points, bands at 108 k-points): 28 s on 16 vCPUs (Intel Xeon).", "Together these used 1.8 vCPU-hours."]}}